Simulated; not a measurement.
{"formula": "NbMn2Pd8", "space_group": "C2/m", "property": "plasma frequency and Fermi velocity", "method": {"name": "r²SCAN", "program": "The DFT code and BoltzTraP2 26.3.1", "known_error": "In our tests on 28 metals, its plasma frequencies missed the measured ones by 13% in the median and were mostly too high, most of all in the magnets Fe and FeSn, at 1.7 and 2.6 times the measured."}, "notes": ["BoltzTraP2 interpolated the bands from 3624 irreducible k-points. The sums over the Fermi surface are at 300 K, without spin–orbit coupling. The plasma frequency is Drude's, unscreened. All electrons are taken to have one mean free path λ, which isn't calculated. Correlations that make electrons heavier are left out.", "These are the figures of the magnetic order that is given, and can change much with that order.", "The remaining notes are on the crystal's structure and ground state.", "r²SCAN can give a metal moments that are too large, or that the real one lacks, and can choose the wrong order."], "values": {"plasma_frequency_eV": 2.12, "rms_fermi_velocity_1e5_m_per_s": 2.27, "resistivity_times_mean_free_path_1e-16_ohm_m2": 29.0, "lowest_plasma_frequency_eV": 1.97, "highest_plasma_frequency_eV": 2.3, "resistivity_times_mean_free_path_along_best_axis_1e-16_ohm_m2": 24.2, "resistivity_times_mean_free_path_along_worst_axis_1e-16_ohm_m2": 33.8}, "structure": {"cell": {"a": 14.039, "b": 3.958, "c": 6.199, "beta": 106.05}, "sites": [["Nb", "2a", 0, 0, 0], ["Mn", "4i", 0.2764, 0, 0.3568], ["Pd", "4i", 0.0956, 0, 0.4523], ["Pd", "4i", 0.1809, 0, 0.9175], ["Pd", "4i", 0.3621, 0, 0.8152], ["Pd", "4i", 0.456, 0, 0.2714]], "relaxed_in": "r²SCAN", "starting_structure": "a calculated one from the Alexandria database"}, "ground_state": {"method": "r²SCAN", "program": "dft", "energy_above_hull_meV_per_atom": 53, "magnetic_order": "antiferromagnetic"}, "notes_on_the_results": {"notes": ["The plasma frequency is 2.30 eV at 7° from c, 2.09 at 7° from the normal to the bc plane and 1.97 along b, with a root mean square of 2.12. On their own k-mesh, these sums have 0.50 states per eV and atom at the Fermi level.", "The resistivity times λ is 24.2 × 10⁻¹⁶ Ω m² at 8° from c, 30.7 along b and 33.8 at 8° from the normal to the bc plane, with a harmonic mean of 29.0."]}, "run_times": {"this_property": ["r²SCAN single point with band energies, 35 runs (22 atoms, 280 k-points, spin-polarised): from 61 s (bands at 72 k-points) to 3.1 min (bands at 227 k-points) on 16 vCPUs, summing to 60 min.", "BoltzTraP2, band interpolation and Boltzmann transport, 4 runs (22 atoms): from 4 s (24 bands, 72 irreducible k-points) to 12 s (24 bands, 1,314 irreducible k-points) on 4 vCPUs (AMD EPYC), summing to 25 s.", "BoltzTraP2, band interpolation and Boltzmann transport (22 atoms, 24 bands, 3,624 irreducible k-points): 39 s on 32 vCPUs (AMD EPYC).", "Together these used 17 vCPU-hours."]}}